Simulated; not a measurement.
{"formula": "Cr2Te3", "space_group": "P-31c", "property": "Bader charges", "method": {"name": "r²SCAN, with Bader's analysis of the density", "program": "our DFT code", "known_error": "In our tests on over 100 crystals, our DFT code's and VASP's mean charges of an element differed by 0.01 e in the median, and by about 0.3 e at most, in perchlorates, where our DFT code's match a calculation with all the electrons."}, "notes": ["A Bader charge is not an oxidation state: in a salt it's usually smaller, and in an alloy it also counts how the atoms share the space.", "Our own script averages the atoms' charges, and gives any maximum of the density on a bond between two like atoms of a non-metal or metalloid to those atoms.", "Electrons between the atoms, as in an electride, count as an atom's unless the density has a maximum there.", "The values leave out spin–orbit coupling.", "The remaining notes are on the crystal's structure and ground state.", "r²SCAN can give a metal moments that are too large, or that the real one lacks, and can choose the wrong order.", "r²SCAN's large moments on Cr made several metals' volumes over 5% too large in our tests."], "caution": "The crystal's structure or ground state is in some doubt; see the notes after the results.", "values": {"mean_charges_e": {"Cr": 0.99, "Te": -0.66}, "mean_basin_volumes_Å3": {"Cr": 12.4, "Te": 34.6}}, "structure": {"cell": {"a": 6.898, "c": 12.491}, "sites": [["Cr", "2b", 0, 0, 0], ["Cr", "2c", "1/3", "2/3", 0.25], ["Cr", "4f", "1/3", "2/3", -0.0086], ["Te", "12i", -0.0079, 0.3289, 0.6208]], "relaxed_in": "r²SCAN", "starting_structure": "a measured one from the Crystallography Open Database"}, "ground_state": {"method": "r²SCAN", "program": "our DFT code", "energy_above_hull_meV_per_atom": 0, "magnetic_order": "ferromagnetic"}, "notes_on_the_results": {"notes": ["The remaining notes are on the crystal's structure and ground state.", "Its volume ends 6% larger than in the measured structure from which it began, which is beyond the usual error."]}, "run_times": {"this_property": ["Our DFT code, r²SCAN single point with Bader charges (20 atoms, 196 k-points, spin-polarised): 41 s on 16 vCPUs (AMD EPYC)."]}}